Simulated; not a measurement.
{"formula": "MgRu2O8", "space_group": "P1", "property": "surface energy and band edges", "of": {"face": "(0 0 1)", "terminations": ["O, with O at 0.65 Å and Ru at 1.20 Å beneath it as cut", "O, with O at 0.80 Å and Ru at 1.05 Å beneath it as cut"]}, "method": {"name": "r²SCAN+rVV10 on a slab, with HSE06 for the band edges that are marked so", "program": "dft", "known_error": "Magnets with a gap are untested, and on ten faces of other crystals ionisation energies were on average 0.8 eV too low in r²SCAN and 0.4 eV off in HSE06, and up to 1.7 and 1.1 too low."}, "notes": ["The slab was started in the crystal's magnetic order, and no other was tried at the face.", "The moments are sizes, for each element's outermost atoms, however deep those lie. Each is within a sphere whose radius is about 0.4 of its atom's shortest bond, so a change in that bond at the face changes the value by that alone.", "The cut breaks 3.6 Ru–O (2.46 Å) bonds per nm², for the two new faces together.", "The slab's two sides differ, so its energy and stress are their means, and any pair of numbers is in the order of the terminations.", "The slab's atoms weren't shaken in DFT, so any distortion that orders the orbitals at the face may have been missed. In our tests with a U on six faces whose ions have a choice of orbitals, shaking lowered two surface energies, by 12 and 23%.", "The slab is bare and stoichiometric. A learned potential (PET-OMat) chose its cut, and r²SCAN+rVV10 relaxed it from the crystal's own positions, with its middle held. A reconstruction may have been missed.", "The remaining notes are on the crystal's structure and ground state.", "Without a U, the gap in r²SCAN+rVV10 of a compound with moments on an open d shell can be several times too narrow.", "r²SCAN+rVV10 can choose the wrong magnetic order, or give one to a crystal that really has none."], "caution": "Some of these results are doubtful; see the notes after them.", "values": {"mean_surface_energy_J_per_m2": null, "ionisation_energy_eV": [6.29, 6.34], "electron_affinity_eV": [6.14, 6.19], "ionisation_energy_hse06_eV": [6.43, 7.31], "electron_affinity_hse06_eV": [5.85, 6.72], "mean_tensile_surface_stress_averaged_over_directions_N_per_m": 0.0, "outer_atoms_move_out_from_slab_middle_A": [{"O": -0.95}, {"O": -0.09}], "moment_within_spheres_of_topmost_atoms_μB": [{"Ru": 0.06}, {"Ru": 0.68}], "their_moment_within_spheres_in_the_crystal_μB": [{"Ru": 0.14}, {"Ru": 0.69}]}, "structure": {"cell": {"a": 5.471, "b": 5.574, "c": 6.873, "alpha": 70.9, "beta": 72.42, "gamma": 67.31}, "sites": [["Mg", "1a", 0, 0, 0], ["Ru", "1a", 0.3112, 0.2655, 0.4913], ["Ru", "1a", 0.6865, 0.6615, 0.0789], ["O", "1a", 0.0498, 0.2632, 0.7068], ["O", "1a", 0.2395, 0.1875, 0.3024], ["O", "1a", 0.3554, 0.5736, 0.4053], ["O", "1a", 0.3842, 0.8596, -0.0062], ["O", "1a", 0.5913, 1.0347, 0.5695], ["O", "1a", 0.7882, 0.7722, 0.2443], ["O", "1a", 0.773, 0.314, 0.1177], ["O", "1a", 0.9264, 0.7649, 0.8604]], "relaxed_in": "r²SCAN+rVV10", "starting_structure": "a calculated one from the Materials Project", "slab": {"atoms": 33, "thickness_A": 19.1, "surface_cell": {"a": 5.47, "b": 5.57, "gamma": 67.3}}}, "ground_state": {"method": "r²SCAN+rVV10", "program": "dft", "energy_above_hull_meV_per_atom": 245, "magnetic_order": "ferromagnetic", "kind_of_order_is_decided_in_this_method": false}, "notes_on_the_results": {"notes": ["Relaxed in a learned potential, the crystal would itself distort in this face's cell. That may have lowered the surface energy by up to 0.22 J/m², so it isn't given as a value. The slab's free planes may have distorted too, so its other values are less sure.", "Relaxing forms new Ru–O bonds of 1.68 Å in place of severed ones.", "It moves O atoms by up to 2.9 Å, so the values are of a face that has rearranged, and may no longer end as it was cut.", "The surface energy isn't converged with thickness, or else the two slabs' spins or orbitals are in different states: a thinner slab gives 0.17 J/m².", "HSE06 changes the step in potential across the face by 0.4 eV, far more than usual, so its band edges are less sure.", "The remaining notes are on the crystal's structure and ground state.", "The crystal's relaxation moved far from the starting structure.", "The crystal's strongest bonds, judged by their lengths, formed layers before its relaxation, and now form a three-dimensional network.", "Started from a learned potential's guess instead, DFT relaxes the crystal into another form, with space group P1 and 13.56 Å³ per atom, which is 43 meV per atom lower.", "Another structure of this formula, one from the Materials Project in space group C2/m, lies 84 meV per atom below the crystal.", "The ground state leaves out spin–orbit coupling, which is strong on Ru, and can change or remove the moments, and with them the order and any gap."]}, "run_times": {"this_property": ["The learned potential PET-OMat, first guess at the structure, which DFT may not use (11 atoms): 15 s on 4 vCPUs (AMD EPYC).", "The learned potential PET-OMat, screening and relaxations of candidate slabs, 3 runs (at most 96 atoms): from 2.3 min (1 face) to 12 min (14 faces) on 16 vCPUs (AMD EPYC), summing to 19 min.", "r²SCAN+rVV10 single point, 28 runs (spin-polarised): from 19 s (11 atoms, 210 k-points) to 11 min (66 atoms, 54 k-points, cell with vacuum) on 16 vCPUs, summing to 1.8 h.", "r²SCAN+rVV10 single point, 2 runs (110 atoms, 50 k-points, spin-polarised, cell with vacuum): 11 min each on 32 vCPUs (AMD EPYC).", "r²SCAN+rVV10 relaxation in a fixed cell, 16 runs (spin-polarised, cell with vacuum): from 62 s (22 atoms, 20 k-points, 9 steps) to 57 min (110 atoms, 21 k-points, 29 steps) on 16 vCPUs (AMD EPYC), summing to 2.7 h.", "r²SCAN+rVV10 single point with band energies, 3 runs (spin-polarised): from 14 s (11 atoms, 120 k-points, bands at 1 k-point) to 9.5 min (66 atoms, 54 k-points, bands at 17 k-points, cell with vacuum) on 16 vCPUs (AMD EPYC), summing to 13 min.", "r²SCAN+rVV10 single point with band energies (11 atoms, 48 k-points, bands at 1 k-point, spin-polarised): 21 s on 4 vCPUs (AMD EPYC).", "HSE06 single point with band energies, 2 runs (11 atoms, 48 k-points, bands at 5 k-points, spin-polarised): 45 to 57 s each on 16 vCPUs (AMD EPYC).", "PBEsol+U single point, 4 runs (11 atoms, 18 k-points, spin-polarised): 6 to 9 s each on 4 vCPUs (AMD EPYC), summing to 31 s.", "PBEsol+U search for the lowest filling of the orbitals (11 atoms, 18 k-points, spin-polarised, light settings): 56 s on 4 vCPUs (AMD EPYC).", "HSE06 single point with band energies (11 atoms, 48 k-points, bands at 7 k-points, spin-polarised): 63 s on 16 vCPUs (AMD EPYC).", "HSE06 single point, 2 runs (spin-polarised, cell with vacuum): 2.1 min (22 atoms, 16 k-points) and 5.8 min (44 atoms, 12 k-points) on 16 vCPUs (AMD EPYC).", "Together these used 95 vCPU-hours.", "These runs were for 5 cuts of its faces together."]}}